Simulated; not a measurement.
{"subject": "Diffusion of one H adatom on Mg(0001)", "series": ["Adatoms on Mg(0001), in which the adatom changes", "H adatoms on metals' close-packed faces, in which the substrate's metal changes"], "substrate": "The cell has Mg₆₄ and one adatom, in 12.71 × 12.71 Å at 60°, and is 23.2 Å high. It was cut from the hcp crystal (a = 3.177 Å in r²SCAN+rVV10, and r²SCAN+rVV10's c/a of 1.618), with close-packed rows along x, and its lowest 32 atoms are held. The clean slab was relaxed in each semilocal method, also from one random shake, which found nothing lower by over 0.02 eV. No other reconstruction was tried, whatever the real face does.", "method": {"r²SCAN+rVV10": "Plane-wave PAW in the DFT code, with a cutoff of 510 eV (the middle of a smooth one), 3 × 3 k-points centred on Γ, Gaussian smearing of 0.15 eV extrapolated to zero, and a dipole correction. Sites and saddles were run without spin, unless a test of each found a lower magnetic state. Each site and saddle is converged to 0.03 eV/Å on DFT's own forces, and each saddle's DFT curvature along its path is negative or nearly zero, unless a doubt says otherwise. Forces had an SCF tolerance of 1e-6 eV an atom, which is looser than the default. Each energy had the default, and the program's search for lower electronic states.", "PBEsol": "Converged in the same way at its own lattice constant (-0.0%), with a cutoff of 510 eV. r²SCAN+rVV10's points didn't give its barriers, so it had a search of its own, from those paths.", "RPBE": "Converged in the same way at its own lattice constant (+1.7%), with a cutoff of 510 eV. r²SCAN+rVV10's points didn't give its barriers, so it had a search of its own, from those paths.", "search": "The learned potential PET-MAD-S v1.6.0, corrected to this case's 9 r²SCAN+rVV10 points, proposed the structures. From 6 unlike places it found 2 sites and traced 1 path between sites. Exchange with the surface's atoms isn't covered. Every energy here is DFT's, but which sites a saddle joins, and the stability of each point in other directions, rest on that corrected potential.", "left_out": "The energies have no zero-point or thermal part, and no spin–orbit coupling. The cell is neutral, and the surface has no defects but those named."}, "known_errors": ["Against 87 measured barriers on flat faces, mostly of metals, r²SCAN+rVV10's median error is 26% (0.08 eV), more often too high than too low, which misses our mark of 20%. Between cases that share an adatom or a substrate and differ by over 0.1 eV, it has the right order in 169 of 186 pairs, with a mean error of 47% of the mean difference. The measurements have errors too, and those of different laboratories sometimes differ severalfold. On the 67 that all three have, the median errors are 25% in r²SCAN+rVV10, 26% in PBEsol and 19% in RPBE.", "Against 26 measured adsorption energies of metal atoms, nearly all on metals, r²SCAN+rVV10's median error is 26% (0.53 eV; always guessing the measured median gives 15%), and it binds too strongly in 21. That misses our mark of 10%.", "A harder search from other starts, begun on another potential, was made for 24 random cases of this sort. It changed none of 31 barriers by over 0.03 eV, and 2 more had a value in only one of the searches. Rearranged structures are only met by chance, and it met one over 0.1 eV below the usual search's lowest in 1 of those cases. In one its lowest site was 1.6 eV (20%) higher.", "In 15 random cases on flat metals, two more layers with a finer k-mesh and more vacuum changed barriers by a mean of 0.01 eV (2% of their mean size) and at most 0.03 eV, and adsorption energies by a mean of 0.04 eV (1% or less of their mean size) and at most 0.14 eV. In 1 case the larger cell gave no barrier. In one more the two cells' lowest sites were unlike structures, 2.8 eV apart.", "In 11 random cases on flat metals, a wider cell changed barriers by a mean of 0.01 eV (3% of their mean size) and at most 0.07 eV, and adsorption energies by a mean of 0.04 eV (1% of their mean size) and at most 0.11 eV. In one more the two cells' lowest sites were unlike structures, 1.1 eV apart."], "meanings": "An adsorption energy is from the clean slab and the free atom, and is negative where the atom binds. A barrier for hopping is the highest saddle on the lowest route that was found from the adatom's lowest site to a copy of it, less that site's energy. A structure counts as rearranged, and not as a site, if an atom of the slab has left its place, or if the adatom lies over 2 Å below where it would touch the slab from above (by covalent radii).", "energies_eV": {"barrier for hopping, in the easiest direction": {"r²SCAN+rVV10": 0.211, "PBEsol": 0.181, "RPBE": 0.157}, "adsorption energy": {"r²SCAN+rVV10": -2.466, "PBEsol": -2.424, "RPBE": -2.251}}, "agreement_between_methods": ["The barrier for hopping spans 0.054 eV among these 3 methods, or 30% of their mean size.", "The adsorption energy spans 0.215 eV among these 3 methods, or 9% of their mean size.", "They agree on the sign of each energy that more than one of them gives."], "rates_per_second": {"about": "At 25, 100, 250 and 400 °C, for crossing one copy of that saddle from the site that its barrier counts from, by transition-state theory with no tunnelling or recrossing. Every method takes r²SCAN+rVV10's prefactors, which treat the adatom alone, on a held slab, as a quantum harmonic oscillator. The prefactors haven't been checked against measurements, and an error of 0.1 eV in a barrier changes a rate 49-fold at 25 °C and 5.6-fold at 400 °C.", "hopping, in the easiest direction": {"prefactor": "1.4e13, 1.4e13, 1.4e13, 1.4e13 (from vibrations of 20.3, 25.3 and 25.4 THz at the site, and 25.4 and 34.9 THz across the saddle)", "note": "The barrier is under 3 kT from 400 °C in RPBE. The motion is then no longer by separate hops, and the rate is only a scale.", "r²SCAN+rVV10": "3.8e9, 2.0e10, 1.3e11, 3.8e11", "PBEsol": "1.2e10, 5.0e10, 2.5e11, 6.3e11", "RPBE": "3.1e10, 1.1e11, 4.3e11, 9.5e11", "fastest_over_slowest": "8.2, 5.4, 3.3, 2.5"}}, "routes_in_r²SCAN+rVV10": {"barrier for hopping, in the easiest direction": "Routes of this height span the whole plane. On the corrected potential one of them has 2 moves, of 1.8 and 1.8 Å, and advances by (3.2, 0.0) Å."}, "sites_and_saddles_in_r²SCAN+rVV10": {"lowest site": {"place": "an hcp hollow (above an atom of the second layer)", "nearest_neighbours_A": "3 Mg at 1.99", "height_over_the_clean_slab's_outermost_atom_A": 0.72, "most_displaced_atom_of_the_slab": "Mg, by 0.08 Å", "adatom's_Hirshfeld_moment_muB": 0.0, "change_in_the_work_function_eV": -0.05, "atoms_around_the_adatom_A": "H 0.00 0.00 0.00; Mg 1.59 -0.92 -0.76; Mg 0.00 1.84 -0.76; Mg -1.60 -0.92 -0.76; Mg 0.00 0.00 -3.44; Mg 3.22 1.86 -0.76; Mg 0.00 -3.72 -0.76; Mg -3.22 1.86 -0.76"}, "saddle of the hop": {"energy_over_the_lowest_site_eV": 0.211, "place": "a bridge", "nearest_neighbours_A": "2 Mg at 1.89", "height_over_the_clean_slab's_outermost_atom_A": 1.0, "most_displaced_atom_of_the_slab": "Mg, by 0.12 Å", "adatom's_Hirshfeld_moment_muB": 0.0, "change_in_the_work_function_eV": -0.02, "adatom's_rough_share_of_the_motion_along_the_path": 0.94, "atoms_around_the_adatom_A": "H 0.00 0.00 0.00; Mg 0.81 -1.38 -1.01; Mg -0.79 1.39 -1.01; Mg 2.43 1.40 -1.05; Mg -2.45 -1.42 -1.09; Mg -0.81 -0.47 -3.67"}, "other site 1": {"energy_over_the_lowest_site_eV": 0.019, "place": "an fcc hollow (above no atom of the second layer)", "nearest_neighbours_A": "3 Mg at 1.99", "height_over_the_clean_slab's_outermost_atom_A": 0.83, "most_displaced_atom_of_the_slab": "Mg, by 0.08 Å", "adatom's_Hirshfeld_moment_muB": 0.0, "change_in_the_work_function_eV": -0.05, "atoms_around_the_adatom_A": "H 0.00 0.00 0.00; Mg 1.57 0.90 -0.84; Mg -1.57 0.91 -0.84; Mg 0.00 -1.81 -0.84; Mg -3.21 -1.85 -0.90; Mg 0.00 3.71 -0.90; Mg 3.21 -1.86 -0.90; Mg -1.59 -0.92 -3.48; Mg 0.00 1.84 -3.48; Mg 1.59 -0.92 -3.48"}}, "in_the_other_searches": {"PBEsol": {"lowest site": {"place": "an fcc hollow (above no atom of the second layer)", "nearest_neighbours_A": "2 Mg at 2.00, 1 Mg at 2.01", "size_of_the_adatom's_moment_muB": 0.0}, "saddle of the easiest hop": {"place": "a bridge", "nearest_neighbours_A": "2 Mg at 1.91", "size_of_the_adatom's_moment_muB": 0.0}}, "RPBE": {"lowest site": {"place": "an fcc hollow (above no atom of the second layer)", "nearest_neighbours_A": "3 Mg at 2.03", "size_of_the_adatom's_moment_muB": 0.0}, "saddle of the easiest hop": {"place": "a bridge", "nearest_neighbours_A": "2 Mg at 1.92", "size_of_the_adatom's_moment_muB": 0.0}}}, "clean_surface": {"work_function_eV": {"r²SCAN+rVV10": 3.96, "PBEsol": 3.86, "RPBE": 3.73}}, "free_atom": {"moment_muB": {"r²SCAN+rVV10": 1.0, "PBEsol": 1.0, "RPBE": 1.0}}, "run_times": ["r²SCAN+rVV10 relaxation of a bulk metal in the DFT code (2 atoms): 15 s on 8 vCPUs (AMD EPYC).", "r²SCAN+rVV10 relaxation of a clean slab (64 atoms): 142 s on 16 vCPUs (AMD EPYC).", "search for sites and paths on the learned potential PET-MAD-S v1.6.0 (65 atoms): 46 s on 8 vCPUs (AMD EPYC).", "r²SCAN+rVV10 single points that steer the search in the DFT code, 2 runs (65 atoms): 11 to 13 s each on one H100.", "search for sites and paths on the learned potential PET-MAD-S v1.6.0, corrected to the DFT points so far, 7 runs (65 atoms): 55 to 95 s each on 8 vCPUs (AMD EPYC, Intel Xeon).", "r²SCAN+rVV10 points that settle a minimum, and its search for lower states, in the DFT code, 2 runs (65 atoms): 25 to 33 s each on one H100.", "r²SCAN+rVV10 points that settle a saddle, and its search for lower states, in the DFT code (65 atoms): 31 s on one H100.", "r²SCAN+rVV10 single point of a clean slab, with the search for lower states, in the DFT code (64 atoms): 244 s on 16 vCPUs (AMD EPYC).", "r²SCAN+rVV10 states of a free atom in the DFT code (1 atoms): 43 s on 8 vCPUs (AMD EPYC).", "r²SCAN+rVV10 single points for the adatom's vibrations in the DFT code, 2 runs (65 atoms): 18 to 22 s each on one H100.", "PBEsol relaxation of a bulk metal in the DFT code (2 atoms): 7 s on 8 vCPUs (AMD EPYC).", "PBEsol relaxation of a clean slab, 2 runs (64 atoms): 26 to 138 s each on 16 vCPUs (AMD EPYC, Intel Xeon).", "PBEsol single point of a clean slab, with the search for lower states, in the DFT code (64 atoms): 16 s on one H100.", "PBEsol states of a free atom in the DFT code (1 atoms): 8 s on 8 vCPUs (AMD EPYC).", "PBEsol points that settle a minimum, and its search for lower states, in the DFT code, 2 runs (65 atoms): 21 to 23 s each on one H100.", "PBEsol points that settle a saddle, and its search for lower states, in the DFT code (65 atoms): 24 s on one H100.", "PBEsol single points that steer the search in the DFT code (65 atoms): 15 s on one H100.", "RPBE relaxation of a bulk metal in the DFT code (2 atoms): 7 s on 8 vCPUs (AMD EPYC).", "RPBE relaxation of a clean slab, 2 runs (64 atoms): 17 to 274 s each on 16 vCPUs (AMD EPYC, Intel Xeon).", "RPBE single point of a clean slab, with the search for lower states, in the DFT code (64 atoms): 19 s on one H100.", "RPBE states of a free atom in the DFT code (1 atoms): 10 s on 8 vCPUs (AMD EPYC).", "RPBE points that settle a minimum, and its search for lower states, in the DFT code, 2 runs (65 atoms): 27 to 46 s each on one H100.", "RPBE points that settle a saddle, and its search for lower states, in the DFT code (65 atoms): 27 s on one H100.", "RPBE single points that steer the search in the DFT code (65 atoms): 14 s on one H100."]}